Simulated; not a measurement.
{"formula": "Cu2MnAl", "space_group": "Fm-3m", "property": "relaxed structure and ground state", "method": {"name": "revPBE", "program": "dft", "in_general": "The crystal is relaxed with density functional theory in a plane-wave PAW code, using revPBE, a GGA functional, with spin. DFT starts from a learned potential's guess (PET-MAD or PET-OMat) where that lies near the starting structure, and from the starting structure too where the guess goes far. A few collinear magnetic orders are tried wherever a moment survives, and the relaxation keeps the starting symmetry unless such an order lowers it. All this is at 0 K, for perfectly ordered crystals, without zero-point energy, spin–orbit coupling, a Hubbard U or long-range dispersion forces."}, "structure": {"cell": {"a": 5.981}, "sites": [["Cu", "8c", 0.25, 0.25, 0.25], ["Mn", "4a", 0, 0, 0], ["Al", "4b", 0.5, 0.5, 0.5]], "relaxed_in": "revPBE", "starting_structure": "a measured one from the Crystallography Open Database", "before_relaxation": {"space_group": "Fm-3m", "cell": {"a": 5.95}, "sites": [["Cu", "8c", 0.25, 0.25, 0.25], ["Mn", "4a", 0, 0, 0], ["Al", "4b", 0.5, 0.5, 0.5]]}}, "values": {"volume_Å3_per_atom": 13.37, "density_g_per_cm3": 6.49, "formation_energy_eV_per_atom": -0.143, "band_gap_eV": 0.0, "magnetic_order": "ferromagnetic", "net_spin_moment_μB_per_formula_unit": 3.57, "largest_atomic_spin_moment_μB": 3.46}, "measured": ["Measured at an unlisted temperature: a = 5.950 Å (Wyckoff, The Structure of Crystals, second edition, 1931; COD 5910083). Cells that old were often given in kX units, and so may be 0.2% too short. The relaxed volume is 1.6% larger."], "notes_on_the_results": {"notes": ["Relaxed Cu₂MnAl: space group Fm-3m, 4 atoms in the primitive cell, 13.37 Å³ per atom, 6.49 g/cm³", "Neighbours: Cu has 4 Al at 2.59 Å, 4 Mn at 2.59 Å and 6 Cu at 2.99 Å. Mn has 8 Cu at 2.59 Å and 6 Al at 2.99 Å. Al has 8 Cu at 2.59 Å and 6 Mn at 2.99 Å.", "Formation energy: −0.143 eV per atom, from fcc Cu (space group Fm-3m), α-Mn (space group I-43m, taken as ferrimagnetic, unlike the real metal) and fcc Al (space group Fm-3m).", "Magnetism: ferromagnetic, with a net moment of 3.57 μB per formula unit (μ₀M = 0.778 T). The moments within atomic spheres, whose radii are about 0.4 of each atom's shortest bond and so grow with it, are Cu 0.04, Mn 3.46, Al −0.06 μB.", "This is the lowest state found from five collinear starts. On the structure relaxed from parallel spins, rougher runs with fewer k-points give the states these energies in meV per Mn, by the share of Mn–Mn pairs that are opposed: parallel, 0; 1/3 at 4.23 Å and 1/3 at 5.98 Å, +62; 2/3 at 4.23 Å and none at 5.98 Å, +122; half at 4.23 Å and all at 5.98 Å, +182. With each relaxed and with the full k-points, the best other state of short period lies 105 meV per Mn higher. An order that turns over less often, as with two layers up and two down, or unevenly, as with one spin in four, lies closer to parallel spins, at +62 meV per Mn in the rougher runs, but isn't counted as the best other state. The list leaves out further states, from +203 up.", "Band gap (revPBE): none, so it is a metal. The density of states at the Fermi level, averaged over about 0.1 eV, is 0.33 per eV per atom. Its spin polarisation is 2%, in favour of the minority spin."]}, "run_times": {"this_calculation": ["revPBE single point, 8 runs (spin-polarised): from 3 s (4 atoms, 6×6×6 k-mesh) to 12 s (16 atoms, 216 k-points, light settings) on 4 vCPUs (AMD EPYC), summing to 55 s.", "revPBE relaxation, 3 runs (spin-polarised): from 4 s (4 atoms, 9×9×9 k-mesh, 5 steps) to 13 s (8 atoms, 392 k-points, 6 steps) on 4 vCPUs (AMD EPYC), summing to 27 s.", "revPBE relaxation (8 atoms, 768 k-points, spin-polarised, 4 steps): 7 s on 16 vCPUs (AMD EPYC).", "revPBE single point with band energies (4 atoms, 16×16×16 k-mesh, bands at 145 k-points, spin-polarised): 13 s on 4 vCPUs (AMD EPYC).", "Together these used 8.2 vCPU-minutes."]}}